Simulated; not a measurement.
{"formula": "Y3Mg3AgGa2", "space_group": "P-62m", "property": "relaxed structure and formation energy", "method": {"name": "r²SCAN", "program": "dft", "known_error": "On alloys and other crystals with few anions or none in our tests, it missed measured formation enthalpies by 0.05 eV per atom and volumes by 1.5% on average. Its competing phases and elements may have used one too. Put on one zero, their energies agreed within 0.13 meV per atom in nine of ten, but about one magnetic run in fifty ended in another state."}, "notes": ["A learned potential took the relaxation's first steps, and DFT finished it. No distortion of lower symmetry was looked for, except any that an order of spins or orbitals brings, so the crystal may be unstable against one.", "The hull is built from a list of measured and predicted phases of these elements, in the same method. Most of those were relaxed by a learned potential and then loosely by DFT, which in a few left the potential's cell as it was.", "In our tests the cohesive energies of 22 transition metals missed by 0.4 eV per atom on average, and a compound carries its elements' errors in proportion.", "The states at the Fermi level are averaged over about 0.1 eV.", "The formation energy is relative to hcp Y (ferromagnetic in r²SCAN, unlike the real metal; the moments lower that metal by about 40 meV per Y atom), hcp Mg, fcc Ag and α-Ga.", "Our list of phases has no other structure of this formula, so none was compared."], "values": {"formation_energy_eV_per_atom": -0.517, "energy_above_hull_meV_per_atom": 0, "cohesive_energy_eV_per_atom": 3.41, "band_gap_eV": 0.0, "states_at_fermi_level_per_eV_per_atom": 0.4, "unenhanced_sommerfeld_coefficient_mJ_per_K2_per_mol_of_atoms": 0.95, "density_g_per_cm3": 4.76, "volume_Å3_per_atom": 22.75, "magnetic_order": "none", "dimensions_of_bonding": 3, "is_polar": false, "nearest_neighbours_Å": {"Mg–Ag": 2.83, "Mg–Ga": 2.84, "Y–Ga": 3.1}, "neighbours": {"Y": "4 Ga at 3.10 Å, 1 Ag at 3.11 Å, 6 Mg (2 at 3.28 and 4 at 3.47 Å) and 4 Y at 3.81 Å", "Mg": "2 Ag at 2.83 Å, 2 Ga at 2.84 Å, 2 Mg at 3.13 Å and 6 Y (2 at 3.28 and 4 at 3.47 Å)", "Ag": "6 Mg at 2.83 Å and 3 Y at 3.11 Å", "Ga": "3 Mg at 2.84 Å and 6 Y at 3.10 Å"}, "lowest_mixture_of_other_formulas": [{"formula": "YMgGa", "space_group": "P-62m", "share_of_atoms": 0.667, "formation_energy_eV_per_atom": -0.58, "structure_is_from": "the Materials Project"}, {"formula": "YMgAg", "space_group": "P-62m", "share_of_atoms": 0.333, "formation_energy_eV_per_atom": -0.284, "structure_is_from": "the Materials Project"}], "energy_above_that_mixture_meV_per_atom": -35}, "structure": {"cell": {"a": 7.365, "c": 4.358}, "sites": [["Y", "3f", 0.4222, 0, 0], ["Mg", "3g", 0.7547, 0, 0.5], ["Ag", "1a", 0, 0, 0], ["Ga", "2d", "1/3", "2/3", 0.5]], "relaxed_in": "r²SCAN", "before_relaxation": {"source": "a calculated one from the Open Quantum Materials Database", "space_group": "P-62m", "cell": {"a": 7.402, "c": 4.338}, "sites": [["Y", "3f", 0.4212, 0, 0], ["Mg", "3g", 0.7535, 0, 0.5], ["Ag", "1a", 0, 0, 0], ["Ga", "2d", "1/3", "2/3", 0.5]]}}, "notes_on_the_results": {"notes": ["The relaxed crystal is itself among the listed phases, one from OQMD.", "No lower state came from starting with parallel or opposed spins."]}, "run_times": {"relaxation_and_ground_state": ["The learned potential PET-MAD, first guess at the structure, which DFT may not use (9 atoms): 14 s on 4 vCPUs (Intel Xeon).", "r²SCAN single point, 9 runs: from 9 s (9 atoms, 200 k-points, light settings) to 36 s (18 atoms, 100 k-points, spin-polarised, light settings) on 4 vCPUs (AMD EPYC), summing to 3.2 min.", "r²SCAN single point, 3 runs (18 atoms, 144 k-points, spin-polarised, light settings): 28 to 33 s each on 16 vCPUs (AMD EPYC), summing to 94 s.", "r²SCAN relaxation (9 atoms, 225 k-points, 4 steps): 20 s on 4 vCPUs (AMD EPYC).", "r²SCAN relaxation (9 atoms, 588 k-points, 4 steps): 14 s on 16 vCPUs (AMD EPYC).", "r²SCAN single point with band energies (9 atoms, 243 k-points, bands at 116 k-points): 15 s on 16 vCPUs (AMD EPYC).", "Together these used 48 vCPU-minutes."]}}